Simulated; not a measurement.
{"formula": "CsGeI3", "space_group": "R3m", "property": "the band gap in the modified Becke–Johnson potential, a semilocal stand-in for a hybrid", "method": {"name": "the mBJ potential, starting from the crystal as relaxed in r²SCAN+rVV10", "program": "VASP 6.6.1", "run_in": "mBJ", "in_general": "Tran and Blaha's potential (2009) is made for gaps. It is self-consistent on the ground state's structure and magnetic order, without spin–orbit coupling. In our tests against measured gaps, it erred by 0.2 eV without bias for 29 common s–p semiconductors, where r²SCAN was 0.55 too low. mBJ averaged 0.7 too low for wide-gap insulators, 0.4 for empty d shells and 1.3 for copper(I). Open d shells can be far off. VASP gives the potential and its levels, and our own scripts find the band edges.", "caveats": ["The authors of mBJ fitted its two parameters to the measured band gaps of 23 solids, and this crystal may have been among them."]}, "structure": {"cell": {"a": 8.322, "c": 10.51}, "sites": [["Cs", "3a", 0, 0, 0], ["Ge", "3a", 0, 0, 0.4682], ["I", "9b", 0.1657, 0.8343, 0.3367]], "relaxed_in": "r²SCAN+rVV10", "starting_structure": "a measured one from the Crystallography Open Database"}, "values": {"band_gap_in_mBJ_in_eV": 0.86, "excess_of_the_least_direct_gap_over_the_band_gap_in_mBJ_in_eV": 0}, "notes_on_the_results": {"notes": ["Band gap in mBJ, by VASP, on the structure that r²SCAN+rVV10 gave: 0.86 eV, direct, at the zone-boundary point k = (0, 0, 1.5). Here k is in the reciprocal axes of the conventional cell.", "The potential's strength c, which follows from the cell's mean of |∇ρ|/ρ, is 1.26. Becke and Johnson's own potential has c = 1.", "Band gap in r²SCAN+rVV10 itself, by our DFT code in the ground state: 0.83 eV, direct, at the zone-boundary point k = (0, 0, 1.5)."]}, "run_times": {"this_calculation": ["VASP, mBJ ground state and band-edge search (5 atoms, 108 k-points): 26 s on 16 vCPUs (AMD EPYC)."]}}